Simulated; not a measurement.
{"material": "PdSi on CdZnTe₂(001)", "family": "semiconductors under one contact", "design": {"semiconductor": "CdZnTe2", "face": "(001)", "contact": "PdSi"}, "name": "PdSi on CdZnTe₂(001)", "semiconductor": "CdZnTe2", "semiconductor_face": "(001)", "contact": "PdSi", "contact_structure": "MnP type", "contact_space_group": "Pnma", "spin": "none, so any magnetic order is left out", "terminating_element": null, "segregated_element": null, "method": "Periodic cells of alternating semiconductor and contact, each with two interfaces and its own orientation of the contact, which takes the strain. The learned potential PET-MAD chose each cell's endings and arrangement. Our DFT code then relaxed all but the semiconductor's middle in r²SCAN (with that build's own PAW datasets, at 480 eV). That build's own runs of the bulk crystals set its energies and levels against tables of the crystals' lattices, energies of formation and HSE06 band edges. Those tables and the comparison with measurements were made beforehand, with older builds of our DFT code. A barrier joins r²SCAN's Fermi level to the bulk's HSE06 band edges through the electrostatic potential in that middle, with spin–orbit coupling in the valence edge. It and the interface energy are means of the cell's two interfaces. The interface energy is against the bulk semiconductor and the strained contact, whose strain energy is the learned potential's, at the chemical potentials given, which are in the middle of any range that is left free, and against the pure element for any added atoms. That with no reservoir has each cell at the potentials that favour it least, of those that the two crystals allow with the difference between the two mixed elements held as given. A relaxation has settled once its forces are under 0.12 eV/Å and the next step promises under 0.03 eV, or once they are under 0.35 eV/Å and two steps have gained under 0.03 eV.", "check_against_measurements": {"summary": "The calculated electron barriers were compared with 84 published values, for cleanly laid metals and a few silicides on 16 semiconductors, and their difference between two semiconductors under one contact was 0.42 eV off (root mean square), or 0.38 eV without two partly finished cases. Diamond, SiC, GaN and ZnO were then set aside, as their barriers had been 0.6 to 1.2 eV off in separate checks of changing the contact, and on the other eleven it was 0.30 eV off, against 0.58 eV for predicting none, with barriers that were 0.16 eV too low on average, and nearly 0.4 eV on ZnS, ZnTe and CdTe. The difference between two contacts on one III–V crystal was worse than predicting none, and so was that between two nitrides or other such compounds on Si or Ge. On Ge, counting a later comparison, six of the seven contacts that were calculated under 0.35 eV measure 0.49 to 0.60. The ordered alloys, InAs, GaSb, AlSb, AlP, BP, BAs, BeTe, CdSe, the polar faces of CdS, compound contacts on any of these but Si and Ge, hole barriers, interface energies and the effect of changing the face are unchecked.", "properties": {"electron barrier": {"bar": "missed, with an error in a change of 0.42 eV, against a bar of 0.40 and 1.50 for predicting no change, once two partly finished cases are counted", "least_change_taken_as_resolved": "0.45 eV"}}, "failed": {"a barrier's change between two contacts on one III–V crystal": "an error in a change of 0.22 eV, against a bar of 0.40 and 0.17 for predicting no change", "a barrier's change between two nitrides or other such compounds on Si or Ge": "an error in a change of 0.36 eV, against a bar of 0.40 and 0.26 for predicting no change"}}, "notes": ["with one cell, the barrier is that of the arrangement found, and another search could give a different one", "every interface is clean and at 0 K; the search lets the outer 3 to 4 Å of each crystal mix, which for a reactive metal can take up most or all of the contact, as that may be only 11 Å thick", "the search is short and can miss the lowest arrangement, and the barriers have no image lowering or band bending", "the k-mesh is shifted to leave out the zone's centre, so states at a band's very edge aren't sampled; a negative barrier means that the Fermi level lies in the band, and its size is rough", "VASP supplied the band edges' small steps from the k-mesh to the true extrema, and the spin–orbit shift", "the two mixed elements' chemical potentials differ as the energies of formation of CdTe and ZnTe do, or as nearly as the contact allows", "CdZnTe₂ is an ordered crystal, which stands for the alloy with equal parts", "a parent compound's calculated gap is 0.2 to 0.4 eV too narrow, so this crystal's is probably narrower than the real alloy's"], "caution": "Some of these results are doubtful; see the notes after them.", "electron_barrier_eV": 0.69, "hole_barrier_eV": 0.79, "hse06_band_gap_eV": 1.48, "interface_energy_J_per_m2": 0.43, "interface_energy_with_no_reservoir_J_per_m2": 1.07, "values_are": "means over the cells", "cells_without_a_result": 0, "barrier_standard_error_eV": 0.14, "barrier_standard_error_is": "from the 0.14 eV by which such a contact's cells usually scatter", "chemical_potentials_against_the_elements_eV": {"Cd": -0.56, "Zn": -0.56, "Te": -0.56, "Pd": -0.51, "Si": -0.51}, "cells": [{"contact_face": "(110)", "contact_strains_percent": [3.1, -3.7], "area_angstrom2": 39.9, "formula": "Cd8Pd18Si14Te18Zn8", "electron_barrier_eV": 0.69, "hole_barrier_eV": 0.79, "interface_energy_J_per_m2": 0.43, "k_mesh": [4, 4, 1], "largest_force_eV_per_angstrom": 0.047, "relaxation_settled": true, "thickest_mixed_layer_angstrom": 0.0, "contact_atoms": 32, "contact_atoms_over_3.6_angstrom_from_the_semiconductors": 22, "structure_from_the_learned_potential": {"lattice_angstrom": [[4.468, 4.468, 0.0], [-4.468, 4.468, 0.0], [2.297, 2.144, 39.621]], "species": ["Pd", "Pd", "Si", "Si", "Pd", "Pd", "Si", "Pd", "Pd", "Te", "Te", "Cd", "Cd", "Te", "Te", "Zn", "Zn", "Te", "Te", "Cd", "Cd", "Te", "Te", "Zn", "Zn", "Te", "Te", "Cd", "Cd", "Te", "Te", "Zn", "Zn", "Te", "Te", "Cd", "Cd", "Te", "Te", "Zn", "Zn", "Te", "Te", "Pd", "Pd", "Si", "Pd", "Pd", "Si", "Si", "Pd", "Pd", "Si", "Si", "Pd", "Pd", "Si", "Si", "Pd", "Pd", "Si", "Si", "Pd", "Pd", "Si", "Si"], "cartesian_positions_angstrom": [[-1.03, 5.653, -16.944], [-1.04, 1.113, -16.967], [0.042, 7.844, -16.373], [1.198, 5.587, -15.938], [-2.149, 3.292, -15.574], [2.204, 3.39, -15.593], [0.096, 2.246, -15.078], [0.016, 0.062, -14.258], [0.027, 4.437, -14.22], [-2.227, 4.542, -12.813], [2.26, 4.549, -12.722], [2.24, 2.318, -11.028], [-2.24, 2.362, -11.029], [-0.002, 2.226, -9.31], [0.0, 6.693, -9.301], [-0.002, -0.009, -7.833], [0.004, 4.453, -7.832], [2.234, 4.468, -6.376], [-2.234, 4.468, -6.376], [2.234, 2.234, -4.653], [2.234, 6.702, -4.653], [0.0, 6.702, -2.929], [0.0, 2.234, -2.929], [0.0, 0.0, -1.464], [0.0, 4.468, -1.464], [2.234, 4.468, -0.0], [-2.234, 4.468, -0.0], [2.234, 2.234, 1.724], [2.234, 6.702, 1.724], [0.0, 6.702, 3.447], [0.0, 2.234, 3.447], [0.0, 0.0, 4.912], [0.0, 4.468, 4.912], [2.234, 4.468, 6.376], [-2.234, 4.468, 6.376], [2.229, 2.236, 8.09], [2.242, 6.7, 8.091], [0.0, 6.689, 9.819], [0.002, 2.224, 9.835], [0.053, 4.465, 11.278], [-4.392, 4.446, 11.271], [2.284, 4.47, 12.718], [-2.196, 4.455, 12.792], [2.188, 2.239, 14.212], [-2.178, 2.228, 14.254], [0.005, 2.3, 15.082], [1.165, 4.407, 15.609], [-3.398, 4.524, 15.585], [3.361, 3.396, 15.934], [1.149, 6.715, 16.379], [-1.041, 5.642, 16.952], [-1.115, 1.16, 16.971], [0.013, 3.439, 17.429], [-3.294, 5.559, 17.823], [2.288, 3.329, 18.382], [-2.216, 3.367, 18.37], [0.03, 6.706, 18.853], [2.32, 5.568, 19.317], [0.1, 4.443, 19.82], [-4.398, 4.473, 19.807], [1.192, 2.229, 20.305], [-2.138, 4.405, 20.777], [-1.005, 6.624, 21.256], [-1.047, 2.192, 21.238], [1.184, 5.547, 21.806], [3.535, 4.39, 22.197]]}, "structure_relaxed_in_r2scan": {"lattice_angstrom": [[4.468, 4.468, 0.0], [-4.468, 4.468, 0.0], [2.296, 2.127, 39.61]], "species": ["Pd", "Pd", "Si", "Si", "Pd", "Pd", "Si", "Pd", "Pd", "Te", "Te", "Cd", "Cd", "Te", "Te", "Zn", "Zn", "Te", "Te", "Cd", "Cd", "Te", "Te", "Zn", "Zn", "Te", "Te", "Cd", "Cd", "Te", "Te", "Zn", "Zn", "Te", "Te", "Cd", "Cd", "Te", "Te", "Zn", "Zn", "Te", "Te", "Pd", "Pd", "Si", "Pd", "Pd", "Si", "Si", "Pd", "Pd", "Si", "Si", "Pd", "Pd", "Si", "Si", "Pd", "Pd", "Si", "Si", "Pd", "Pd", "Si", "Si"], "cartesian_positions_angstrom": [[-1.01, 5.672, -16.944], [-1.011, 1.141, -16.936], [0.042, 7.853, -16.341], [1.21, 5.609, -15.951], [-2.155, 3.321, -15.544], [2.223, 3.409, -15.563], [0.115, 2.274, -15.039], [0.01, 0.092, -14.242], [0.047, 4.474, -14.208], [-2.219, 4.501, -12.838], [2.261, 4.506, -12.708], [2.226, 2.273, -11.029], [-2.253, 2.334, -11.035], [-0.011, 2.217, -9.306], [-0.009, 6.686, -9.3], [-0.005, -0.014, -7.839], [0.004, 4.449, -7.84], [2.234, 4.468, -6.376], [-2.234, 4.468, -6.376], [2.234, 2.234, -4.653], [2.234, 6.702, -4.653], [0.0, 6.702, -2.929], [0.0, 2.234, -2.929], [0.0, 0.0, -1.464], [0.0, 4.468, -1.464], [2.234, 4.468, 0.0], [-2.234, 4.468, 0.0], [2.234, 2.234, 1.724], [2.234, 6.702, 1.724], [0.0, 6.702, 3.447], [0.0, 2.234, 3.447], [0.0, 0.0, 4.912], [0.0, 4.468, 4.912], [2.234, 4.468, 6.376], [-2.234, 4.468, 6.376], [2.22, 2.237, 8.102], [2.225, 6.698, 8.101], [-0.013, 6.674, 9.826], [-0.014, 2.21, 9.831], [0.029, 4.444, 11.286], [-4.405, 4.433, 11.284], [2.254, 4.465, 12.709], [-2.225, 4.455, 12.82], [2.23, 2.248, 14.207], [-2.157, 2.218, 14.24], [0.03, 2.315, 15.036], [1.173, 4.422, 15.569], [-3.383, 4.512, 15.548], [3.373, 3.406, 15.95], [1.149, 6.709, 16.345], [-1.034, 5.656, 16.947], [-1.094, 1.187, 16.94], [-0.004, 3.463, 17.399], [-3.292, 5.565, 17.801], [2.277, 3.353, 18.355], [-2.233, 3.372, 18.37], [0.008, 6.73, 18.861], [2.362, 5.58, 19.295], [0.132, 4.46, 19.797], [-4.376, 4.499, 19.818], [1.213, 2.262, 20.317], [-2.105, 4.376, 20.754], [-0.995, 6.602, 21.245], [-1.015, 2.176, 21.256], [1.196, 5.541, 21.814], [3.562, 4.364, 22.214]]}}], "notes_on_the_results": {"notes": ["in cell 1 the two interfaces together are rich in the semiconductor's anions, as the search could choose among a face's endings and add atoms; a real contact with fewer to draw on could have another barrier", "the search could add or remove atoms at the chemical potentials given, as if from a reservoir, and the interface energy includes what that gained; had the two crystals been their only source, with pure elements left over or the alloy's proportions shifted, the same cells would give 1.07 J/m², or less if those elements reacted in turn", "along (001) this ordered alloy is a stack of pure planes, and the search tried only three of each face's four endings, so which parent compound's layer meets the contact, and a surplus of up to a plane, may come from that limit or from only a slight preference"]}, "run_times": ["structure search with the learned potential PET-MAD (66 atoms): 303 s on 16 vCPUs (Intel Xeon).", "r²SCAN relaxation of a contact's cell in our DFT code (66 atoms): 50 s on 16 vCPUs (AMD EPYC).", "r²SCAN single point of a contact's cell in our DFT code (66 atoms): 70 s on 16 vCPUs (AMD EPYC).", "r²SCAN single point of the bulk semiconductor in our DFT code (4 atoms): 4 s on 16 vCPUs (AMD EPYC).", "r²SCAN single points of the bulk references in our DFT code, 3 runs (1 to 8 atoms): 3 to 19 s each on 8 vCPUs (AMD EPYC).", "r²SCAN single points of the bulk references in our DFT code, 4 runs (2 to 3 atoms): 4 to 6 s each on 16 vCPUs (AMD EPYC)."]}